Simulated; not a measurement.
{"formula": "Ca3(PO4)2", "space_group": "R-3m", "property": "point defect", "of": {"defect": "Na on Ca's site", "site": ["Ca", "6c", 0, 0, 0.2032]}, "method": {"name": "HSE06 supercell at one k-point, with the atoms held where r²SCAN left them after a search in PBEsol, and corrected for its size", "program": "VASP 6.6.1, with our DFT code for the band gap and the permittivities, and pydefect 0.10.1 for the correction", "known_error": "Only two deep acceptors' levels were checked, which were 0.06 and 0.13 eV deeper than measured; it binds localised holes less deeply than our study in r²SCAN, by up to 2 eV in the widest gaps."}, "notes": ["Charges from +1 to −1 were calculated, in a supercell of 78 atoms whose images lie 10.1 Å apart. There, at one mean-value k-point, away from Γ, VASP relaxed eleven defect structures with PBEsol, and then, with r²SCAN, the best at each charge that the defect held. A relaxation stops, often at its first step in the second functional, once it is predicted to gain under 4 meV more in the first or 8 meV in the second, and that gain is counted. One that runs out of steps may have up to 50 meV left. The size correction (after Kumagai and Oba) uses a static permittivity of 9 to 35 by axis. Of two sites it is on the one that is lowest at a charge of −1, by 0.53 eV in PBEsol. Its other charges were started only there, and on another site its levels may differ.", "Only the nearest neighbours are listed, so longer bonds may be left out.", "The remaining notes are on the crystal's structure and ground state.", "The measured crystal that matches it was made under high pressure, and may be only metastable at normal pressure.", "A real form can lie above another if it is made at high pressure or temperature. DFT can also misrank two forms, as r²SCAN puts rutile above anatase, and hcp Co above bcc.", "The gap in r²SCAN is typically 20 to 30% too narrow, by our tests."], "caution": "Some of these results are doubtful; see the notes after them.", "structure": {"cell": {"a": 5.245, "c": 18.638}, "sites": [["Ca", "3a", 0, 0, 0], ["Ca", "6c", 0, 0, 0.2032], ["P", "6c", 0, 0, 0.4051], ["O", "6c", 0, 0, 0.3233], ["O", "18h", 0.1602, 0.8398, 0.567]], "relaxed_in": "r²SCAN", "starting_structure": "a measured one from the Crystallography Open Database"}, "values": {"host_band_gap_eV": 7.48, "stable_charges": [0, -1], "further_charges_may_be_stable": true, "transition_levels": [{"charges": "0/-1", "above_valence_band_eV": null, "below_conduction_band_eV": null}]}, "ground_state": {"method": "r²SCAN", "program": "our DFT code", "energy_above_hull_meV_per_atom": 15, "magnetic_order": "none"}, "notes_on_the_results": {"notes": ["VASP then ran HSE06 on two of the defect's structures and on the perfect cell, with the atoms held. Those are the states that were stable in r²SCAN or might become so, and the hybrid hasn't tested any other charge. The valence-band top is the perfect cell's highest level, moved by r²SCAN's step from its k-point to the true top, and the gap of 7.5 eV is HSE06's by our DFT code.", "As the Fermi level rises through the gap, the defect's charge goes from 0 to −1. (0/−1) isn't settled: at a charge of 0, the study in r²SCAN, with self-interaction taken out, traps its hole, and the hybrid binds it less than that study does, and by under 0.6 eV if at all, on a structure from that study. It isn't known whether the defect can turn positive.", "Counting from the valence-band top, the study from r²SCAN's energies, in the same gap, has (0/−1) at 1.34 eV. That study's energy at a charge of 0 isn't plain r²SCAN's, whose self-interaction tends to spread a carrier. The trapped hole's energy is taken from its orbital, as calculated in the same structure without that carrier.", "At a charge of −1, it has 10 O at 2.23 to 2.75 Å, where Ca had 10 O at 2.24 to 2.68 Å.", "With self-interaction taken out, the study in r²SCAN traps a hole 1.34 eV from the valence-band top, at a charge of 0. Methods can differ by half an eV or more on such a carrier, even on one structure.", "These further numbers aren't settled. A state at a charge of 0 isn't counted, since a carrier is bound less than in r²SCAN with its self-interaction taken out. If it is counted, then by HSE06's own states, at 0 and −1, (0/−1) lies 0.50 eV above the valence-band top.", "No starting structure put a second hole into the first one's distortion, so a state with two may lie lower than any here, which would deepen its level or add one.", "HSE06 often makes so wide a gap too narrow, by a few tenths of an eV or, in the widest, by over 2 eV, so levels may lie further from one edge or both than is given, and one just inside the true gap may be missed.", "The remaining notes are on the crystal's structure and ground state.", "The crystal lies 15 meV per atom above another structure of this formula, one from the Materials Project in space group R3."]}, "run_times": {"this_property": ["Our DFT code, r²SCAN single point (13 atoms, 108 k-points): 6 s on 4 vCPUs (Intel Xeon).", "Our DFT code, HSE06 single point with band energies (13 atoms, 36 k-points, bands at 1 k-point): 14 s on 16 vCPUs (AMD EPYC).", "Our DFT code, r²SCAN single point with band energies (13 atoms, 196 k-points, bands at 4 k-points): 7 s on 4 vCPUs (Intel Xeon).", "Our DFT code, r²SCAN DFPT Γ-point phonons, permittivity and Born charges with their ground state (13 atoms, 108 k-points, further k-points of its own for the field's response): 18 s on 16 vCPUs (AMD EPYC).", "pydefect, finite-size charge corrections, 20 runs: 2 to 3 s each on 4 vCPUs, summing to 45 s.", "Its runs, timed or not, include those on the perfect crystal, and the semilocal search for the defect's structures."]}}